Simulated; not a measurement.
{"formula": "Zr2TiPd4P4", "space_group": "Pm", "property": "optical response and colour of a metal", "method": {"name": "r²SCAN", "program": "dft", "known_error": "In our tests on 21 metals, its reflectance near 633 nm missed the measured one by 4 percentage points in the median, but by 19 to 28 in copper, TiN and AuAl₂, and in an earlier test by 38 in VN."}, "notes": ["The spectrum is that of independent particles, without local fields or spin–orbit coupling. The free electrons' damping isn't calculated, but taken as 0.1 eV. The transitions between bands are smeared by 0.1 eV, and their lifetimes, which would smooth peaks and dips, are left out.", "A reflectance is a flat surface's at normal incidence, and the colour is that of its mirror reflection in daylight. They and ε are means over polarisations. The film is free-standing and has that mean ε, and the sunlight is AM1.5G. The sphere is far smaller than the wavelength, and a value for a range is a mean over photon energy."], "caution": "Some of these results are doubtful; see the notes after them.", "structure": {"cell": {"a": 6.389, "b": 3.77, "c": 7.444, "beta": 91}, "sites": [["Zr", "1a", 0, 0, 0], ["Zr", "1b", 0.0741, 0.5, 0.3724], ["Ti", "1a", 0.5011, 0, 0.8594], ["Pd", "1a", 0.3955, 0, 0.2577], ["Pd", "1a", 0.8846, 0, 0.6249], ["Pd", "1b", 0.1833, 0.5, 0.7447], ["Pd", "1b", 0.6795, 0.5, 0.1255], ["P", "1a", 0.31, 0, 0.5701], ["P", "1a", 0.7884, 0, 0.3098], ["P", "1b", 0.2959, 0.5, 0.0564], ["P", "1b", 0.764, 0.5, 0.8082]], "relaxed_in": "r²SCAN", "starting_structure": "a calculated one from the Open Quantum Materials Database"}, "values": {"unscreened_plasma_energy_of_free_electrons_eV": null, "polarisation_of_plasmon_and_onset": "none, as they are those of the mean ε", "lowest_plasmon_eV": null, "interband_onset_eV": null, "reflectance_percent": {"450 nm": 47, "550 nm": 50, "633 nm": 54, "650 nm": 54}, "permittivity_at_633_nm": {"ε1": 6.1, "ε2": 24}, "interband_ε2": {"0.5 eV": 22, "0.75 eV": 28, "1 eV": 30, "1.25 eV": 26, "1.5 eV": 26, "2 eV": 23, "3 eV": 14, "5 eV": 8.3}, "colour_CIELAB": {"L*": 76, "a*": 2, "b*": 3, "C*": 4}, "sunlight_absorbed_by_an_opaque_piece_percent": 48, "daylight_through_a_10_nm_film_percent": 23, "width_of_hyperbolic_range_eV": 0.0, "absorption_of_a_small_sphere_in_water_um2_per_um3": {"400 to 700 nm": 13, "700 to 1350 nm": 3.7}, "mean_interband_ε2_from_800_to_2500_nm": 27}, "ground_state": {"method": "r²SCAN", "program": "dft", "energy_above_hull_meV_per_atom": 25, "magnetic_order": "none"}, "notes_on_the_results": {"notes": ["In this method it is a semimetal, whose few free carriers depend on how the Fermi level is smeared. Their plasma energy comes out about 1.0 eV (1.2 at 31° from a, 0.9 along b and 0.8 at 30° from c), which is too rough to count as a value, and the plasmon gets none either.", "Up to 8 eV, the mean ε₂ of the transitions between bands has a local peak of 30 at 1.0 eV. It is already over 1 at 0.3 eV, the lowest energy that is looked at, so no onset is given.", "The absorption of a small sphere of it in water has no strong, clear peak between 0.5 and 5 eV, but rises to 53 μm² per μm³ by 5 eV. The sphere's plasmon needs ε₁ near −3.5 and a small ε₂.", "From 3.23 eV to 5.21 eV, ε₁ is negative for one polarisation and positive for another, and that is the widest of several such stretches. But to count as hyperbolic it has to be larger in size than ε₂ in both, and no such range is 0.05 eV wide. Within that stretch it comes nearest at 4.16 eV, where ε is −1.1 + 11i at 7° from c and 1.6 + 9.1i along b."]}, "run_times": {"this_property": ["r²SCAN single point with independent-particle optics (11 atoms, 320 k-points, 160-point k-mesh for the optics, 154 bands, k·p interpolation between the k-points): 57 s on 16 vCPUs (AMD EPYC)."]}}